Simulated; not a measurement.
{"formula": "SrS", "space_group": "Fm-3m", "property": "surface energy and band edges", "of": {"face": "(2 1 0)", "termination": "half a plane of SrS, with SrS at 1.35 Å beneath it as cut"}, "method": {"name": "r²SCAN+rVV10 on a slab, with HSE06 for the band edges that are marked so", "program": "dft", "known_error": "In our tests on ten faces, ionisation energies were on average 0.4 eV off in HSE06 and 0.8 in r²SCAN, and up to 1.1 and 1.7 too low (MgO), and seven faces' affinities 0.3 and 0.4 eV off on average, and up to 0.9 and 1.2; the surface energy is untested."}, "notes": ["The band edges are the crystal's own, and leave out the face's states in the gap.", "The cut leaves half of one plane on each side, and a face that ends in a whole plane can have very different values.", "The cut breaks 14.8 Sr–S (3.01 Å) bonds per nm², for the two new faces together.", "The slab is bare and stoichiometric. A learned potential (PET-OMat) chose its cut and starting positions, from which r²SCAN+rVV10 relaxed it, with its middle held. A reconstruction may have been missed.", "The remaining notes are on the crystal's structure and ground state.", "The gap in r²SCAN+rVV10 is typically 20 to 30% too narrow, by our tests."], "structure": {"cell": {"a": 6.016}, "sites": [["Sr", "4a", 0, 0, 0], ["S", "4b", 0.5, 0.5, 0.5]], "relaxed_in": "r²SCAN+rVV10", "starting_structure": "a measured one from the Crystallography Open Database", "slab": {"atoms": 64, "thickness_A": 21.5, "surface_cell": {"a": 6.02, "b": 13.45, "gamma": 90.0}}}, "values": {"surface_energy_J_per_m2": 0.88, "ionisation_energy_eV": 4.89, "electron_affinity_eV": 2.04, "ionisation_energy_hse06_eV": 5.23, "electron_affinity_hse06_eV": 1.78, "gap_at_face_eV": 2.53, "filled_surface_states_above_valence_top_eV": 0.32, "tensile_surface_stress_averaged_over_directions_N_per_m": 0.6, "outer_atoms_move_out_from_slab_middle_A": {"Sr": -0.09, "S": 0.0}}, "ground_state": {"method": "r²SCAN+rVV10", "program": "dft", "energy_above_hull_meV_per_atom": 0, "magnetic_order": "none"}, "notes_on_the_results": {"notes": ["Another cut of this face gives 0.85 J/m²."]}, "run_times": {"this_property": ["The learned potential PET-OMat, first guess at the structure, which DFT may not use (2 atoms): 9 s on 4 vCPUs (AMD EPYC).", "The learned potential PET-OMat, screening and relaxations of candidate slabs, 3 runs (at most 128 atoms): from 22 s (1 face) to 51 s (8 faces) on 16 vCPUs (AMD EPYC), summing to 2.0 min.", "r²SCAN+rVV10 relaxation in a fixed cell, 2 runs (16 k-points, cell with vacuum): 8 s (10 atoms, 3 steps) and 14 s (14 atoms, 2 steps) on 4 vCPUs (AMD EPYC).", "r²SCAN+rVV10 relaxation in a fixed cell, 8 runs (cell with vacuum): from 7 s (14 atoms, 12 k-points, 4 steps) to 44 s (64 atoms, 6 k-points, 4 steps) on 16 vCPUs (AMD EPYC), summing to 2.5 min.", "r²SCAN+rVV10 single point, 13 runs: from 4 s (2 atoms, 200 k-points) to 40 s (28 atoms, 4 k-points, cell with vacuum) on 4 vCPUs (AMD EPYC), summing to 2.9 min.", "r²SCAN+rVV10 single point, 7 runs (cell with vacuum): from 10 s (24 atoms, 16 k-points) to 45 s (64 atoms, 8 k-points) on 16 vCPUs (AMD EPYC), summing to 2.4 min.", "r²SCAN+rVV10 single point with band energies, 5 runs (cell with vacuum): from 10 s (14 atoms, 25 k-points, bands at 23 k-points) to 94 s (64 atoms, 8 k-points, bands at 14 k-points) on 16 vCPUs (AMD EPYC), summing to 3.1 min.", "r²SCAN+rVV10 single point with band energies, 2 runs (2 atoms, bands at 1 k-point): 5 s (6×6×6 k-mesh) and 5 s (5×5×5 k-mesh) on 4 vCPUs (AMD EPYC).", "HSE06 single point (2 atoms, 6×6×6 k-mesh): 4 s on 16 vCPUs (AMD EPYC).", "HSE06 single point, 5 runs (cell with vacuum): from 19 s (10 atoms, 9 k-points) to 18 min (48 atoms, 2 k-points) on 16 vCPUs (AMD EPYC), summing to 27 min.", "Together these used 10 vCPU-hours.", "These runs were for 5 cuts of its faces together."]}}